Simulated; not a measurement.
{"formula": "LaRh2In2", "space_group": "P4/nmm", "property": "electric field gradients and quadrupole couplings", "method": {"name": "r²SCAN", "program": "dft", "known_error": "In our tests on 74 crystals, 83 quadrupole couplings of various elements lay typically 10% from the measured ones, and within 25% four times in five, though small ones can be far off."}, "notes": ["Spin–orbit coupling is left out, which can move the gradients at and beside In. In our tests it moved some heavy elements' by next to nothing, and Bi's in Bi₂Se₃ by over half."], "caution": "Some of these results are doubtful; see the notes after them.", "values": {"sites": null}, "structure": {"origin_choice": 2, "cell": {"a": 4.574, "c": 10.568}, "sites": [["La", "2c", 0.25, 0.25, 0.2302], ["Rh", "2a", 0.75, 0.25, 0], ["Rh", "2c", 0.25, 0.25, 0.6303], ["In", "2b", 0.75, 0.25, 0.5], ["In", "2c", 0.25, 0.25, 0.8756]], "relaxed_in": "r²SCAN", "starting_structure": "a calculated one from the Alexandria database"}, "ground_state": {"method": "r²SCAN", "program": "dft", "energy_above_hull_meV_per_atom": 83, "magnetic_order": "none"}, "notes_on_the_results": {"notes": ["The gradients are for atoms at rest. Vzz is the tensor's principal value of largest size, in 10²¹ V/m², and η its asymmetry. C_Q is the size of eQVzz/h, for ¹¹⁵In, which has spin 9/2 and Q = +772 mb (Stone, IAEA, INDC(NDS)-0833, 2021). A site's number counts its element's sites in the structure's order. None is given as a value, since a gradient at In didn't settle.", "The gradient at In1 didn't settle, since its Vzz of about +0.14 changes by 0.05 on a coarser mesh of k-points.", "At In2, Vzz = −7.92 along c (towards a neighbouring Rh) and η = 0, so ¹¹⁵In has C_Q = 148 MHz and its highest NQR line at 24.6 MHz.", "By Löwdin's projections, In2's p orbital along the axis of Vzz holds 0.79 electrons, and the two across it 0.71 each on average. These counts move charge from anions to cations, so they compare only between sites with like neighbours, and to about 0.03 electron. In our tests an imbalance of under 0.2 electron followed the gradient poorly.", "Vzz at other sites: La +0.23, Rh1 +5.95, Rh2 −3.39.", "At another element's site that isn't called unsure, a coarser mesh of k-points may change the gradient by up to a quarter, or by 0.04 × 10²¹ V/m² where it is small."]}, "run_times": {"this_property": ["r²SCAN single point with electric field gradients (10 atoms, 1,800 k-points): 21 s on 16 vCPUs (AMD EPYC).", "r²SCAN single point with electric field gradients (10 atoms, 800 k-points): 37 s on 4 vCPUs (AMD EPYC).", "r²SCAN single point (10 atoms, 384 k-points): 29 s on 4 vCPUs (AMD EPYC).", "Together these used 10 vCPU-minutes."]}}